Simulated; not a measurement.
{"material": "amorphous Si₅₁C₂₁N₁₅H₁₃ at 2.253 g/cm³", "family": "covalent amorphous films", "design": {"base": "Si", "second": "C", "second_percent": 21, "third": "N", "third_percent": 15, "fourth": "H", "fourth_percent": 13, "packing": 89}, "nominal_atomic_percent": {"C": 21.0, "H": 13.0, "N": 15.0, "Si": 51.0}, "method": "One cell of this glass, which learned potentials quenched from the melt and DFT then relaxed. One cell's values scatter about the glass's. Springs hindered gas molecules from forming while it was hot, and where there is Si they also hinder any O from bonding to C or H. The density is an input. So fast a quench leaves far more dangling bonds than a real film has, and the composition may really crystallise or unmix. VASP then calculated the cells in r²SCAN+rVV10 at one k-point, without spin. A cell counts as relaxed if no force is over 0.15 eV/Å. A learned potential proposes how the ions follow a strain or a field, and directions in which it slides are pinned. That can leave one cell's modulus a fifth too high. The moduli are Voigt's averages, an upper bound. Neighbours are counted within 0.4 Å of the sum of their covalent radii but not across four-membered rings, and their means are over the atoms other than hydrogen. The mean bond length averages each kind of bond's median, and leaves out bonds to hydrogen. The formation energy is from the elements' crystals and molecules, whose runs had their own cutoff and k-meshes, with no correction. The electrons' responses are plain r²SCAN's. The spectrum is of independent electrons on a finer mesh, with the empty bands raised by HSE06's shift. The index is at 633 nm, from ε∞ in a finite field, with that spectrum's dispersion. A defect's absorption can pull a cell's index below √ε∞.", "check_against_measurements": {"summary": "Against measurements on deposited films, at their measured densities, this method's mean error, and its root-mean-square error in a change, were: Young's modulus 15% high and 31% (9 cases, and 4 with no value); index 31% high and 76% (10 cases, and 7 with no value); dielectric constant κ 4% low and 23% (13 cases, and 1 with no value). Over amorphous materials of all sorts, they were 1% high and 2% for 50 bond lengths, and 1% high and 13% for 53 coordination numbers. The index did no better than predicting no change. No formation energy or thermal conductivity was compared.", "properties": {"Young's modulus": {"bar": "missed, with an error in a change of 31%, against a bar of 22% and 143% for predicting no change", "least_change_taken_as_resolved": "37%"}, "dielectric constant κ": {"bar": "missed, with an error in a change of 23%, against a bar of 15% and 40% for predicting no change", "least_change_taken_as_resolved": "27%"}, "mean bond length": {"bar": "missed, with an error in a change of 2.7% among films, against a bar of 2% and 22% for predicting no change", "least_change_taken_as_resolved": "4%"}, "mean coordination number": {"bar": "missed, with an error in a change of 13% (15% among films), against a bar of 10% and 69% for predicting no change", "least_change_taken_as_resolved": "17%"}}, "failed": {"refractive index": "an error in a change of 76%, against a bar of 3.5% and 18% for predicting no change"}}, "atoms_in_the_cell": {"C": 23, "H": 15, "N": 17, "Si": 57}, "density_g_per_cm3": 2.253, "youngs_modulus_gpa": 135.764, "mean_coordination": 3.794, "mean_bond_length_angstrom": 1.952, "formation_energy_ev_per_atom": -0.105, "pressure_gpa": -4.244, "bulk_modulus_gpa": 69.987, "shear_modulus_gpa": 57.689, "failures": [], "structure_from_the_learned_potential": {"cubic_cell_side_angstrom": 11.623, "positions_angstrom": {"C": [[9.199, 8.481, 6.689], [1.094, 5.0, 7.122], [6.69, 6.346, 6.616], [2.493, 2.293, 4.034], [9.713, 7.068, 4.267], [3.482, 6.763, 6.303], [0.307, 10.79, 11.54], [0.522, 8.185, 2.189], [0.409, 7.251, 6.047], [1.325, 11.245, 2.796], [10.934, 4.347, 4.703], [11.024, 9.768, 4.475], [9.83, 2.53, 7.383], [3.756, 7.492, 3.065], [10.34, 5.575, 1.632], [9.577, 5.632, 6.993], [8.205, 7.615, 9.12], [5.146, 5.177, 4.288], [2.465, 6.995, 9.307], [1.993, 5.554, 3.815], [9.943, 11.59, 2.269], [11.027, 7.237, 9.096], [1.636, 6.075, 0.356]], "H": [[6.058, 11.456, 8.875], [3.581, 4.73, 8.248], [1.397, 10.86, 11.407], [6.311, 9.204, 10.426], [0.225, 1.532, 1.175], [5.8, 8.685, 1.68], [5.732, 0.129, 1.089], [5.437, 8.619, 6.14], [8.629, 0.961, 4.415], [3.988, 5.008, 10.646], [7.807, 9.901, 0.517], [3.898, 1.182, 11.5], [3.419, 9.599, 9.832], [3.998, 7.256, 11.521], [5.785, 4.578, 8.586]], "N": [[11.131, 1.305, 4.62], [3.826, 3.788, 2.235], [7.967, 4.835, 4.476], [9.196, 8.57, 2.291], [6.731, 7.41, 3.739], [2.289, 9.225, 4.79], [9.847, 11.126, 6.565], [1.292, 11.613, 5.799], [6.906, 10.664, 6.444], [9.303, 2.933, 2.893], [5.075, 7.926, 8.595], [4.157, 11.051, 6.083], [5.793, 6.028, 1.473], [2.5, 9.227, 7.373], [8.305, 9.795, 4.306], [9.96, 8.476, 11.372], [0.637, 3.774, 2.057]], "Si": [[5.412, 4.599, 2.472], [11.588, 0.117, 1.51], [3.383, 8.542, 8.807], [11.086, 0.203, 10.116], [9.666, 1.301, 3.419], [1.308, 0.891, 4.187], [6.592, 0.396, 7.599], [6.686, 5.986, 4.772], [6.462, 7.861, 9.805], [2.167, 3.883, 2.968], [10.675, 4.089, 2.837], [8.627, 1.388, 8.358], [10.982, 2.736, 5.839], [9.609, 7.064, 10.308], [5.99, 1.921, 4.327], [3.761, 9.267, 3.639], [6.981, 6.524, 0.226], [5.167, 3.771, 5.535], [10.211, 3.888, 10.402], [10.484, 7.218, 2.538], [4.801, 1.067, 6.249], [5.505, 7.437, 2.431], [2.93, 10.631, 1.977], [2.552, 10.479, 6.146], [5.168, 7.31, 6.995], [9.831, 11.024, 8.38], [4.336, 0.631, 1.189], [0.008, 8.934, 0.174], [9.645, 8.727, 8.487], [8.491, 10.083, 6.024], [7.629, 3.493, 3.365], [1.974, 6.898, 2.195], [6.603, 4.514, 7.342], [4.097, 2.161, 2.917], [9.646, 10.146, 3.225], [8.255, 8.139, 3.757], [11.181, 11.285, 5.533], [3.628, 6.195, 4.458], [11.305, 6.231, 7.53], [0.763, 5.486, 5.256], [9.007, 4.138, 7.989], [0.267, 4.838, 0.656], [11.209, 2.317, 8.827], [10.582, 8.205, 5.434], [3.131, 2.662, 5.859], [3.154, 6.204, 10.902], [2.093, 8.022, 6.16], [0.882, 7.388, 10.265], [9.315, 1.683, 10.66], [9.068, 5.384, 0.169], [1.211, 3.122, 7.2], [5.493, 10.098, 5.471], [0.904, 9.557, 3.485], [8.48, 8.588, 0.677], [8.302, 6.964, 7.333], [9.489, 5.407, 5.116], [2.65, 5.773, 7.788]]}}, "structure_relaxed_by_dft": {"cubic_cell_side_angstrom": 11.623, "positions_angstrom": {"C": [[9.199, 8.479, 6.701], [1.107, 4.991, 7.101], [6.692, 6.329, 6.63], [2.531, 2.291, 4.016], [9.717, 7.052, 4.278], [3.493, 6.775, 6.309], [0.24, 10.843, 11.513], [0.511, 8.189, 2.2], [0.412, 7.26, 6.057], [1.315, 11.254, 2.779], [10.946, 4.349, 4.714], [11.03, 9.763, 4.468], [9.875, 2.493, 7.413], [3.783, 7.521, 3.087], [10.356, 5.559, 1.647], [9.58, 5.62, 7.005], [8.2, 7.595, 9.135], [5.158, 5.181, 4.286], [2.476, 6.994, 9.311], [2.013, 5.565, 3.819], [9.916, 11.587, 2.267], [11.031, 7.223, 9.114], [1.648, 6.121, 0.375]], "H": [[6.045, 11.425, 8.848], [3.601, 4.744, 8.238], [1.325, 10.923, 11.324], [6.274, 9.214, 10.447], [0.209, 1.57, 1.214], [5.852, 8.695, 1.681], [5.668, 0.208, 0.94], [5.417, 8.603, 6.11], [8.635, 0.937, 4.455], [3.967, 4.959, 10.647], [7.832, 9.929, 0.504], [3.714, 1.195, 11.479], [3.432, 9.614, 9.853], [4.076, 7.226, 11.493], [5.783, 4.582, 8.593]], "N": [[11.144, 1.305, 4.615], [3.842, 3.811, 2.231], [7.969, 4.825, 4.481], [9.196, 8.553, 2.295], [6.754, 7.405, 3.754], [2.295, 9.233, 4.781], [9.908, 11.088, 6.58], [1.313, 11.616, 5.785], [6.913, 10.658, 6.429], [9.305, 2.931, 2.937], [5.081, 7.925, 8.598], [4.176, 11.051, 6.065], [5.841, 6.048, 1.493], [2.517, 9.233, 7.371], [8.32, 9.779, 4.322], [9.966, 8.429, 11.382], [0.662, 3.772, 2.093]], "Si": [[5.418, 4.617, 2.476], [11.573, 0.141, 1.514], [3.39, 8.558, 8.82], [10.963, 0.35, 10.163], [9.651, 1.284, 3.428], [1.329, 0.895, 4.167], [6.612, 0.384, 7.591], [6.696, 5.986, 4.784], [6.448, 7.875, 9.822], [2.186, 3.897, 2.978], [10.698, 4.087, 2.858], [8.587, 1.394, 8.373], [11.014, 2.734, 5.839], [9.601, 7.014, 10.307], [5.995, 1.907, 4.284], [3.753, 9.316, 3.607], [7.012, 6.52, 0.217], [5.17, 3.751, 5.52], [10.067, 3.737, 10.402], [10.491, 7.203, 2.543], [4.812, 1.073, 6.229], [5.53, 7.458, 2.453], [2.891, 10.56, 1.88], [2.573, 10.484, 6.139], [5.181, 7.316, 6.998], [9.816, 11.058, 8.382], [4.254, 0.635, 1.13], [11.623, 8.966, 0.156], [9.614, 8.749, 8.517], [8.51, 10.078, 6.037], [7.644, 3.489, 3.372], [1.976, 6.923, 2.183], [6.615, 4.487, 7.353], [4.109, 2.154, 2.869], [9.646, 10.144, 3.23], [8.279, 8.129, 3.772], [11.206, 11.283, 5.52], [3.644, 6.213, 4.463], [11.306, 6.225, 7.532], [0.772, 5.497, 5.256], [9.031, 4.114, 8.044], [0.286, 4.796, 0.637], [11.32, 2.381, 8.879], [10.581, 8.208, 5.432], [3.137, 2.662, 5.84], [3.177, 6.189, 10.91], [2.098, 8.027, 6.16], [0.9, 7.377, 10.29], [8.955, 1.6, 10.759], [9.085, 5.328, 0.187], [1.255, 3.102, 7.179], [5.523, 10.124, 5.423], [0.896, 9.568, 3.459], [8.488, 8.609, 0.67], [8.314, 6.956, 7.339], [9.497, 5.398, 5.134], [2.655, 5.784, 7.777]]}}, "run_times": ["melt and quenches on learned NEPs in LAMMPS, and an anneal on PET-MAD-S 1.6, 6 runs (108 to 112 atoms): 2,843 to 5,708 s each on 4 vCPUs (AMD EPYC, Intel Xeon).", "r²SCAN+rVV10 relaxation in VASP, 6 runs (108 to 112 atoms): 394 to 2,591 s each on 16 vCPUs (AMD EPYC, Intel Xeon).", "r²SCAN response to a field in VASP, 3 runs (108 to 112 atoms): 1,970 to 2,398 s each on 16 vCPUs (AMD EPYC).", "r²SCAN response to a field in VASP (again, by damped steps, as the Born charges had missed their sum rule) (108 atoms): 5,261 s on 16 vCPUs (AMD EPYC).", "r²SCAN+rVV10 force constants in VASP, 2 runs (108 to 112 atoms): 778 to 1,195 s each on 16 vCPUs (AMD EPYC).", "r²SCAN+rVV10 elastic constants in VASP, 6 runs (108 to 112 atoms): 825 to 1,753 s each on 16 vCPUs (AMD EPYC).", "HSE06 levels in VASP, 4 runs (108 to 112 atoms): 98 to 268 s each on 16 vCPUs (AMD EPYC, Intel Xeon).", "r²SCAN optical spectrum in VASP, 4 runs (108 to 112 atoms): 414 to 790 s each on 16 vCPUs (AMD EPYC).", "r²SCAN response to a field in VASP (again, by damped steps, as the Born charges had missed their sum rule), with no result: 11,331 s on 16 vCPUs (AMD EPYC).", "r²SCAN response to a field in VASP, with no result: 69 s on 16 vCPUs (AMD EPYC)."]}